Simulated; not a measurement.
{"formula": "Ti6FeNi", "space_group": "I4/mmm", "property": "magnetic moments under pressure", "method": {"name": "r²SCAN, from cells of slightly less and more volume with the shape and atoms relaxed, at 0 K", "program": "dft", "known_error": "In our tests of r²SCAN on three strongly magnetic metals, the net moment's fall with pressure was within 12% of the measured one in two of them, but three times too small in YFe₂, and in 29 crystals whose d ln m/d ln V was 1 or more, another meta-GGA found no magnetic order in half, and typically differed by a factor of two in the rest."}, "notes": ["The remaining notes are on the crystal's structure and ground state.", "r²SCAN puts the magnetic metals Cr, Fe and Co too low in energy beside many of their compounds, so one that has been made can seem unstable, most of all where that element is among its competing phases.", "r²SCAN can give a metal moments that are too large, or that the real one lacks, and can choose the wrong order."], "caution": "The crystal's structure or ground state is in some doubt; see the notes after the results.", "values": {"log_moment_slope_with_log_volume": 6.84, "hydrostatic_bulk_modulus_GPa": 125}, "structure": {"cell": {"a": 4.221, "c": 13.592}, "sites": [["Ti", "4e", 0, 0, 0.248], ["Ti", "8g", 0, 0.5, 0.1097], ["Fe", "2a", 0, 0, 0], ["Ni", "2b", 0, 0, 0.5]], "relaxed_in": "r²SCAN", "starting_structure": "a calculated one from the Alexandria database"}, "ground_state": {"method": "r²SCAN", "program": "dft", "energy_above_hull_meV_per_atom": 53, "magnetic_order": "antiferromagnetic", "kind_of_order_is_decided_in_this_method": false}, "notes_on_the_results": {"notes": ["With 2% less and more volume (steps of 0.02 in ln V), and the shape and atoms relaxed, in the same magnetic order, the pressure changes by +2.63 and −2.38 GPa, which is a bulk modulus of 125 GPa. Each 1% of volume changes a by 0.29% and c by 0.43%.", "The integral of the spin density's size, which is 0.42 μB per atom, changes by −12.30% when squeezed and by +15.05% when stretched, so d ln m/d ln V is 6.84.", "The remaining notes are on the crystal's structure and ground state.", "The magnetic order is undecided, since the lowest states are too close to rank with confidence."]}, "run_times": {"this_property": ["r²SCAN relaxation in a fixed cell, 5 runs (16 atoms, 392 k-points, spin-polarised): from 21 s (1 step) to 41 s (3 steps) on 16 vCPUs (AMD EPYC), summing to 2.4 min."]}}